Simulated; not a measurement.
{"step": "Ti(CH3)Cl3* + Al* → Ti(CH3)Cl2* + AlCl*", "covered_by": "Al*, 24 in the cell, or 17.1 a nm²", "face": "Al₃Ti(110)", "about": "Part of a network of reactions for the thermal atomic layer deposition of Al3Ti on itself. The slab was cut from the crystal at rev-vdW-DF2's lattice (a = 3.833, c = 8.610 Å), and is 8.1 Å thick, with its lowest 57% of atoms held and Al outermost. In rev-vdW-DF2 it had the lowest surface energy of 23 endings of 9 low-index faces that aren't polar, each in its smallest cell, at chemical potentials midway between those of the film's equilibria with its two neighbouring solids. In rev-vdW-DF2's tests of this slab with Cl, CO and an adatom, a finer k-mesh than the energies' moved an energy of adsorption by up to 0.03 eV (1.9%), a wider cell (where the site was the same) by 0.007 eV (0.5%), and more held layers by 0.07 eV (4.5%), where the percentages are of those energies' mean size.", "method": "Plane-wave PAW DFT in our DFT code. rev-vdW-DF2 made the structures and vibrations, from starts that learned potentials proposed, and r²SCAN+rVV10, optB88-vdW and RPBE are single points on those structures. optB88-vdW is close kin to rev-vdW-DF2, so their agreement shows little. RPBE has no dispersion, so it binds large fragments too weakly, to the slab and to each other. A star marks what is adsorbed. Energies are electronic, with no zero-point energy unless they say so. PET-MAD ran with D3 dispersion. The slab is Al66Ti18, with its lowest 48 atoms held, in a cell of 1.40 nm² by 30 Å, with a dipole correction. Its k-mesh is 2×2 shifted for structures and 3×3 shifted for energies, which are extrapolated from a Gaussian smearing of 0.2 eV. Each energy had a search for lower electronic states. rev-vdW-DF2's also tested for a magnet, and the other methods have spin only where it found one. In a bond or a structure the slab's atoms are marked (s) and the layer's (l), and z is from the slab's highest atom under the layer alone. Atoms count as bonded within 1.22 times the sum of their covalent radii plus 0.1 Å, and hollows of different stacking aren't told apart. Wavenumbers are with the slab held still, so by the reduced mass the stretch of a bond to one of its atoms is too low, by up to about half where that atom is much the lighter. The layer is held still too, so the stretch of a heavy atom's bond to one of its light atoms can be several times too low. The layer serves as the surface. Its atoms stay near their places in the lowest arrangement found in which all touch the slab, and none of the slab's moves by over about 1.8 Å. Each energy is taken against that layer alone. Whatever the equation names is added to the whole layer. Whether such a layer would form, or last at a process's temperature, isn't tested here. Each reactant and product is at its lowest found, in a cell of its own with the whole layer. But Ti(CH3)Cl3* was sought by landing the free molecule, so a lower form may lie behind a barrier. A path may pass through such a form, and the values still count from the given one.", "the_layer_alone_in_rev-vdW-DF2": {"copies_by_their_bonds": {"Al to 1 Al": 12, "Al to 5 Al": 6, "Al to 4 Al and 1 Ti": 6}, "contacts_of_bonding_length_between_copies": {"Al–Al": 72}}, "search": "The learned potential PET-MAD began 36 scans and 80 guesses with the bonds half made, and refined the lowest. DFT tried 2 of its lowest paths, and a lower one may exist. Moves between sites are taken to be faster than the step.", "known_errors": ["Against 15 barriers of small molecules on Ru, Rh, Ir and NiAl, derived from measurements (three are those of functionals that match molecular beams, one of them RPBE), the mean absolute error was 0.41 eV (46% of the mean size) in rev-vdW-DF2, 0.50 (55%) in r²SCAN+rVV10, 0.35 (39%) in optB88-vdW and 0.16 (18%) in RPBE. On average rev-vdW-DF2 put the 7 from the gas 0.56 eV (77%) too low, the 5 splittings on the surface 0.29 eV (31%) too low and the 3 recombinations 0.28 eV (22%) too high. In rev-vdW-DF2, 29 differences between them of over 0.2 eV (0.87 on average) were 58% off, and 86% had the right sign. So rev-vdW-DF2 missed our pass mark (0.2 eV and 25%, with differences under 50% off and 85% right in sign). RPBE met it. Trends between faces are barely tested. No measured case had a halogen, a precursor or a large ligand, or was on Mo or a silicide.", "In all 26 whole reactions that were checked against tabulated enthalpies (of metal halides, carbonyls and RuO₄), all four methods put the way from the gaseous precursor to the film too far uphill, by a mean 1.6 to 1.9 eV a molecule (47% to 57% of the mean size). Their spread doesn't show this error, and how it's shared among the steps is unknown.", "That check is of clean faces. Among spectators only two values were checked, water's binding among O on Ru and CO's barrier to burning among O on Rh (with 0.44 of a layer, against the measured 0.5), and the mean absolute error was 0.18 eV (20% of the mean size) in rev-vdW-DF2, 0.33 (37%) in r²SCAN+rVV10, 0.18 (21%) in optB88-vdW and 0.27 (30%) in RPBE. These are too few for a pass.", "A lower arrangement may exist. A fragment that is no step's reactant has seldom had such a start.", "Of 161 random states and tops on covered faces, a search twice as long from another seed found one lower by over 0.1 eV for 29 (18%), by 1.12 eV at most, and only a higher one for 25. It found one for 1 of the 2 that had none.", "In 14 random cases with no spin in the narrower cells, VASP's r²SCAN+rVV10 gave the saddles' heights over their two ends within 0.008 eV of this program's on average (1.0% of their mean size), and 0.04 eV at worst."], "outcome": "The top is a saddle that was converged on DFT's forces, with a negative curvature along its mode. DFT relaxations from its two sides gave the structures before and after it. Those could stop at 0.05 eV/Å, so either may be a shelf and no true minimum. It's the highest point of a path of several stages, not all of which DFT followed.", "top_above_the_reactants_eV": {"covered": {"rev-vdW-DF2": 0.11, "r²SCAN+rVV10": -0.07, "optB88-vdW": 0.21, "RPBE": -0.11, "range": "0.32 eV, 256% of their mean size (0.28 eV without RPBE)"}, "clean": {"rev-vdW-DF2": 0.71, "r²SCAN+rVV10": 0.83, "optB88-vdW": 0.73, "RPBE": 0.79}}, "rates": {"about": "By transition-state theory, at kT/h over the highest in free energy of the top and the two sides, with no tunnelling, diffusion or count of equivalent paths. Where two fragments meet, a constant is per site, and is to be multiplied by both coverages. The adsorbate's atoms vibrate harmonically on a rigid slab, with imaginary modes and those under 50 cm⁻¹ raised to that, which understates the entropy of what is loosely bound. They leave out the layer's own vibrations and the entropy of its arrangements. The products apart have no energy here, so no rise to them is counted.", "°C": [200, 300, 400], "forward": {"rev-vdW-DF2_zero_point_change_to_the_top_eV": -0.02, "rev-vdW-DF2_prefactor_over_the_top_at_300_°C_per_s": "1.7e+12", "log10_rate_constant_per_s": {"rev-vdW-DF2": [11.3, 11.5, 11.6], "r²SCAN+rVV10": [13.0, 13.1, 13.0], "optB88-vdW": [10.2, 10.6, 10.8], "RPBE": [13.0, 13.1, 13.1], "range": [2.8, 2.5, 2.3], "range_without_RPBE": [2.8, 2.5, 2.2]}}}, "in_rev-vdW-DF2": {"apart": {"Ti(CH3)Cl3*": "no bond to the slab", "Al*": "Al to 6 Al"}, "along_the_path": {"before": {"eV_against_the_top_on_the_structures_mesh": -0.02, "parting_Ti1–Cl8_Å": 2.29, "forming_Cl8–Al9_Å": 2.6, "bonded": "Al to 6 Al"}, "top": {"eV_against_the_top_on_the_structures_mesh": 0.0, "parting_Ti1–Cl8_Å": 2.34, "forming_Cl8–Al9_Å": 2.46, "bonded": "Al to 6 Al"}, "after": {"eV_against_the_top_on_the_structures_mesh": -0.2, "parting_Ti1–Cl8_Å": 2.41, "forming_Cl8–Al9_Å": 2.39, "bonded": "Ti to 2 Al; Cl to 1 Al; Al to 6 Al"}}, "at_the_top": {"bonds_to_the_slab_Å": {"Al9–Al(l)": [2.69, 2.72, 2.73, 2.76, 2.8, 2.89]}, "own_bonds_Å": {"Ti1–C2": 2.06, "C2–H3": 1.1, "C2–H4": 1.1, "C2–H5": 1.1, "Ti1–Cl6": 2.25, "Ti1–Cl7": 2.2, "Ti1–Cl8": 2.34, "Cl8–Al9": 2.46}, "bader_charge_e": -0.28, "bader_charges_e": {"Ti1": 1.78, "C2": -0.45, "H3": 0.02, "H4": -0.01, "H5": 0.02, "Cl6": -0.64, "Cl7": -0.53, "Cl8": -0.74, "Al9": 0.26}, "work_function_eV": {"the_layer_alone": 4.32, "with_it": 4.62}, "moment_of_the_cell_μB": 0.45, "wavenumbers_cm-1": "35i 19 22 38 43 53 85 98 117 125 138 153 167 217 233 303 372 408 466 481 518 1086 1339 1348 2890 2977 2994", "structure_Å": "Ti1 0.00 0.00 6.49; C2 1.73 -1.04 6.08; H3 2.59 -0.47 6.46; H4 1.84 -1.20 4.99; H5 1.69 -2.02 6.60; Cl6 0.11 2.05 5.57; Cl7 0.04 0.13 8.69; Cl8 -1.88 -1.33 6.05; Al9 -1.43 -1.38 3.63; Al(l) -2.53 -3.74 2.87; Al(l) 0.22 0.69 2.85; Al(l) -2.57 0.97 2.84; Al(l) 0.26 -3.46 2.79; Al(l) -3.40 -1.39 1.53; Al(l) -0.56 -1.40 1.08"}}, "notes": ["The equation's Al* is a further atom on the whole layer, which is often bound more weakly than the layer's own, and its coverage isn't the layer's. Handing the same piece to the layer's own atoms is another step, the plain splitting.", "Ti(CH3)Cl3* is bound differently on the clean face (Ti to 4 Al and 1 Ti; C to 1 Al; Cl to 1 Al (×3)), so the two faces' values are of unlike states.", "Ti(CH3)Cl3* is taken as it lands from the gas, with no full bond from its Ti to the slab. A form with one may be much lower, and may be the one in which it lands on another face.", "The two faces' tops are bound in unlike ways, so their difference includes a change of path.", "Where a top lies below the reactants or the products, the barrier is only the rise to the higher of those."], "doubts": ["Some of these results are doubtful; see the notes after them."], "notes_on_the_results": {"doubts": ["Al* moves an atom of the slab or the layer by 1.48 Å, so it doesn't simply lie on the face as that was cut.", "The top moves an atom of the slab or the layer by 0.82 Å, so it doesn't simply lie on the face as that was cut.", "The top had the program's warning on its electronic state: unconfirmed state.", "Past the top the new bond has formed, but the products are still joined. DFT didn't follow the rest of the way, so the barrier may be too low."]}, "run_times": ["a search for a fragment's layers with the learned potential PET-MAD (114 atoms): 1,811 s on 16 vCPUs (AMD EPYC).", "anneals by molecular dynamics, and relaxations with a learned potential, and not DFT (108 atoms): 63 s on one shared H100.", "relaxations with a learned potential, and not DFT (108 atoms): 2 s on one shared H100.", "rev-vdW-DF2 relaxation of a slab in our DFT code, 4 runs (108 atoms): 74 to 265 s each on 16 vCPUs (AMD EPYC, Intel Xeon).", "rev-vdW-DF2 single point on a slab in our DFT code, with a search for lower electronic states, 3 runs (108 atoms): 25 to 234 s each on 16 vCPUs (AMD EPYC).", "a search for a fragment's poses with the learned potential PET-MAD (116 atoms): 839 s on 16 vCPUs (AMD EPYC).", "a search for a step's saddles with the learned potential PET-MAD (117 atoms): 4,895 s on 16 vCPUs (Intel Xeon).", "rev-vdW-DF2 search for a saddle and its ends in our DFT code, with the learned potential PET-MAD choosing the steps (117 atoms): 3,863 s on 16 vCPUs (Intel Xeon).", "r²SCAN+rVV10 single point on a slab in our DFT code, with a search for lower electronic states (108 atoms): 122 s on 16 vCPUs (AMD EPYC).", "optB88-vdW single point on a slab in our DFT code, with a search for lower electronic states (108 atoms): 81 s on 16 vCPUs (Intel Xeon).", "RPBE single point on a slab in our DFT code, with a search for lower electronic states (108 atoms): 51 s on 16 vCPUs (Intel Xeon).", "rev-vdW-DF2 single point on a slab in our DFT code, with a search for lower electronic states (117 atoms): 212 s on 32 vCPUs (AMD EPYC).", "r²SCAN+rVV10 single point on a slab in our DFT code, with a search for lower electronic states (117 atoms): 1,449 s on 32 vCPUs (Intel Xeon).", "optB88-vdW single point on a slab in our DFT code, with a search for lower electronic states (117 atoms): 173 s on 32 vCPUs (AMD EPYC).", "RPBE single point on a slab in our DFT code, with a search for lower electronic states (117 atoms): 134 s on 32 vCPUs (AMD EPYC).", "rev-vdW-DF2 force constants of an adsorbate by finite differences in our DFT code, 2 runs (117 atoms): 1,503 to 1,598 s each on 16 vCPUs (Intel Xeon)."]}